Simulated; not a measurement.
{"formula": "RbTi2Br8", "space_group": "P-1", "property": "Bader charges", "method": {"name": "r²SCAN+U+rVV10 (U = 1.4 eV on Ti), with Bader's analysis of the density", "program": "our DFT code", "known_error": "In our tests on over 100 crystals, our DFT code's and VASP's mean charges of an element differed by 0.01 e in the median, and by about 0.3 e at most, in perchlorates, where our DFT code's match a calculation with all the electrons."}, "notes": ["Sites are numbered by element in the order of the structure's list, and are given only where an element's atoms differ by 0.05 e or more.", "A Bader charge is not an oxidation state: in a salt it's usually smaller, and in an alloy it also counts how the atoms share the space.", "Our own script averages the atoms' charges, and gives any maximum of the density on a bond between two like atoms of a non-metal or metalloid to those atoms.", "Electrons between the atoms, as in an electride, count as an atom's unless the density has a maximum there.", "The remaining notes are on the crystal's structure and ground state.", "r²SCAN+U+rVV10 can choose the wrong magnetic order, or give one to a crystal that really has none.", "A U can give moments to a compound with one d electron that really has none, as it does the metal SrVO₃, and VO₂, whose ions really pair.", "With a U, an order of the d orbitals can distort a crystal far more than it really does."], "caution": "The crystal's structure or ground state is in some doubt; see the notes after the results.", "structure": {"cell": {"a": 6.733, "b": 6.754, "c": 9.425, "alpha": 90.22, "beta": 90.66, "gamma": 119.33}, "sites": [["Rb", "1a", 0, 0, 0], ["Ti", "2i", 0.3341, 0.6693, 0.2547], ["Br", "2i", 0.0011, 0.6755, 0.3263], ["Br", "2i", 0.3183, 0.3253, 0.3246], ["Br", "2i", 0.3261, 0.0025, 0.6732], ["Br", "2i", 0.3351, 0.6706, 0.0003]], "relaxed_in": "r²SCAN+U+rVV10 (U = 1.4 eV on Ti)", "starting_structure": "a calculated one from the Alexandria database"}, "values": {"mean_charges_e": {"Rb": 0.88, "Ti": 1.83, "Br": -0.57}, "charges_of_unlike_sites_e": {"Br1": -0.56, "Br2": -0.56, "Br3": -0.55, "Br4": -0.61}, "mean_basin_volumes_Å3": {"Rb": 31.0, "Ti": 11.1, "Br": 40.0}}, "ground_state": {"method": "r²SCAN+U+rVV10", "program": "our DFT code", "energy_above_hull_meV_per_atom": 112, "magnetic_order": "ferromagnetic", "kind_of_order_is_decided_in_this_method": false}, "notes_on_the_results": {"notes": ["The remaining notes are on the crystal's structure and ground state.", "The crystal's relaxation began in space group P-3m1 with 11 atoms in the primitive cell, and didn't keep that symmetry.", "The magnetic order is undecided, since the lowest states are too close to rank with confidence.", "The ground state's Fermi level lies less than 0.1 eV above a gap of about 2.1 eV, with 1 electron between them for every 11 atoms, and about 0.1 eV below a gap of about 0.7 eV, with 1 hole between them for every 11 atoms.", "The crystal comes out as a metal with its U, which suits insulators: a U favours moments, and an order of charges or orbitals that would open a gap can be missed."]}, "run_times": {"this_property": ["Our DFT code, r²SCAN+U+rVV10 single point with Bader charges (11 atoms, 320 k-points, spin-polarised): 3.0 min on 16 vCPUs (Intel Xeon)."]}}